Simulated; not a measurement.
{"formula": "CaC2", "space_group": "I4/mmm", "property": "surface energy and band edges", "of": {"face": "(3 1 0)", "termination": "CaC2, with CaC2 at 1.22 Å beneath it as cut"}, "method": {"name": "r²SCAN on a slab, with HSE06 for the band edges that are marked so", "program": "dft", "known_error": "In our tests on ten faces, ionisation energies were on average 0.4 eV off in HSE06 and 0.8 in r²SCAN, and up to 1.1 and 1.7 too low (MgO), and seven faces' affinities 0.3 and 0.4 eV off on average, and up to 0.9 and 1.2; the surface energy is untested."}, "notes": ["The cut breaks 30.7 Ca–C (2.80 Å) bonds per nm², for the two new faces together.", "The slab is bare and stoichiometric. A learned potential (PET-OMat) chose its cut and starting positions, from which r²SCAN relaxed it, with its middle held. A reconstruction may have been missed.", "The remaining notes are on the crystal's structure and ground state.", "The gap in r²SCAN is typically 20 to 30% too narrow, by our tests."], "values": {"surface_energy_J_per_m2": 0.73, "ionisation_energy_eV": 5.36, "electron_affinity_eV": 3.7, "ionisation_energy_hse06_eV": 6.01, "electron_affinity_hse06_eV": 3.4, "gap_at_face_eV": 1.66, "tensile_surface_stress_averaged_over_directions_N_per_m": 0.4, "outer_atoms_move_out_from_slab_middle_A": {"C": 0.06, "Ca": -0.18}}, "structure": {"cell": {"a": 3.866, "c": 6.393}, "sites": [["Ca", "2a", 0, 0, 0], ["C", "4e", 0, 0, 0.4021]], "relaxed_in": "r²SCAN", "starting_structure": "a calculated one from the Materials Project", "slab": {"atoms": 45, "thickness_A": 18.3, "surface_cell": {"a": 6.39, "b": 6.9, "gamma": 117.6}}}, "ground_state": {"method": "r²SCAN", "program": "dft", "energy_above_hull_meV_per_atom": 94, "magnetic_order": "none"}, "notes_on_the_results": {"notes": ["Another cut of this face gives 0.76 J/m²."]}, "run_times": {"this_property": ["The learned potential PET-OMat, first guess at the structure, which DFT may not use (3 atoms): 10 s on 4 vCPUs (AMD EPYC).", "The learned potential PET-OMat, screening and relaxations of candidate slabs, 3 runs (at most 128 atoms): from 65 s (1 face) to 3.1 min (13 faces) on 16 vCPUs, summing to 6.1 min.", "r²SCAN relaxation in a fixed cell (18 atoms, 16 k-points, cell with vacuum, 3 steps): 11 s on 4 vCPUs (AMD EPYC).", "r²SCAN relaxation in a fixed cell, 7 runs (cell with vacuum): from 9 s (24 atoms, 16 k-points, 2 steps) to 35 s (90 atoms, 6 k-points, 5 steps) on 16 vCPUs (AMD EPYC), summing to 2.1 min.", "r²SCAN single point, 11 runs: from 4 s (3 atoms, 225 k-points) to 25 s (60 atoms, 2 k-points, cell with vacuum) on 4 vCPUs (AMD EPYC), summing to 2.0 min.", "r²SCAN single point, 5 runs (cell with vacuum): from 9 s (21 atoms, 36 k-points) to 42 s (90 atoms, 8 k-points) on 16 vCPUs (AMD EPYC), summing to 1.8 min.", "r²SCAN single point with band energies, 4 runs (cell with vacuum): from 15 s (24 atoms, 25 k-points, bands at 34 k-points) to 73 s (90 atoms, 8 k-points, bands at 14 k-points) on 16 vCPUs (AMD EPYC), summing to 2.2 min.", "r²SCAN single point with band energies, 2 runs (3 atoms, bands at 1 k-point): 4 s (6×6×6 k-mesh) and 4 s (128 k-points) on 4 vCPUs (AMD EPYC).", "HSE06 single point with band energies (3 atoms, 6×6×6 k-mesh, bands at 3 k-points): 7 s on 16 vCPUs (AMD EPYC).", "HSE06 single point, 4 runs (cell with vacuum): from 31 s (18 atoms, 9 k-points) to 4.8 min (60 atoms, 2 k-points) on 16 vCPUs (AMD EPYC), summing to 9.2 min.", "Together these used 5.9 vCPU-hours.", "These runs were for 4 cuts of its faces together."]}}